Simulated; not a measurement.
{"material": "amorphous ZrO₂ on SiGe", "family": "amorphous insulators on silicon, germanium and other cubic channels", "design": {"channel": "SiGe", "host": "Zr", "guest": null, "share": 0.4, "nitrogen": 0}, "what": "one periodic stack of amorphous ZrO₂ and SiGe(001), with two interfaces", "formula": "Zr38Ge44O92Si44", "method": "A stack is periodic, with two abrupt interfaces on SiGe(001), and has no native oxide, interlayer, hydrogen or fixed charge. The insulator has just enough extra anions to take the electrons of the faces' cut bonds. The channel is an unstrained, ordered cell of eight atoms, and not a random alloy. The insulator was melted and quenched between the faces by the learned potential PET-MAD, with every mass set to 25 u, under restraints that keep the channel whole, its back bonds free of anions, the anions apart and the film unpolarised. Then r²SCAN relaxed it for up to about eight steps at one k-point, with the channel's inner planes held, and lined up the two sides by the potentials at their atoms. The insulator's edges are medians over 6 cells of the glass alone, which PET-MAD quenched and r²SCAN relaxed. They are from PBE0 with 1/ε∞ of exact exchange, in one snapshot of PET-MAD's zero-point and 300 K vibrations. The channel's edges are HSE06's at r²SCAN's lattice, with the valence edge raised as spin–orbit coupling raises r²SCAN's. The code is our DFT code, but for the channel's lattice and spin–orbit shift and the glass's ε∞, which are VASP's.", "check_against_measurements": {"summary": "This method failed its check, against internal photoemission from one group on 12 channels and photoemission from seven groups on silicon. Between channels, a change in the insulator's conduction edge over the channel's valence edge was 0.68 eV off (root mean square), where 0.5 was allowed and predicting no change gives 0.70. A change of insulator was 0.69 eV off for electrons, against 0.64, and 0.87 for holes, against 0.92. Without silica, both were about twice as far off as predicting no change. Against internal photoemission, the conduction edges of insulators other than silica lay 0.5 eV too low on silicon, on average, and 0.5 eV too high on germanium. Barriers for holes were 0.7 eV too high on average, and Al₂O₃'s and HfO₂'s on silicon 0.9 to 2.3 eV too high. Nine of the alloy channels weren't compared, SiGe among them. The channel's gap, which the barrier for electrons subtracts, is unchecked, as are the density, the permittivity and the bonds.", "properties": {}}, "caveats": ["The potential feels no long-range field, and it sets where the ions near the interface end up, and so the interface's dipole. Melting eight pairs again in r²SCAN moved their mean barriers by up to 0.7 eV, and the standard errors leave that out.", "A stack has a gap if r²SCAN gives it over 0.3 eV at its one k-point. The others are averaged in, and the mean is unsound if they are the majority.", "By our own rule, a cell is partly crystallised if its cations' strongest Bragg peak is over half a perfect crystal's. Glassy ones have 0.15 to 0.4 of it, and some lie between.", "The hybrid's gaps of these glasses can miss those of real films by about 2 eV either way. Silica's is 9.9 eV against a measured 8.9 (Afanas'ev and Stesmans, 2000)."], "this_stack": {"electron_barrier_ev": 1.294, "hole_barrier_ev": 3.273, "r2scan_gap_at_one_k_point_ev": 1.017}, "mean_of_all_stacks": {"electron_barrier_ev": 1.451, "hole_barrier_ev": 3.116, "percent_with_a_gap": 100.0}, "partly_crystallised": false, "strongest_bragg_peak_of_the_cations": 0.321, "mean_atom_of_the_channel_faces": {"bonds_to_insulator_anions": 2.0, "bonds_to_insulator_cations": 0.0, "bonds_along_the_face": 0.0, "share_with_under_four_bonds": 0.0}, "largest_force_left_ev_angstrom": 0.561, "quench_ps": 13.8, "structure_from_learned_potential": {"lattice_angstrom": [[11.106, 0.0, 0.0], [0.0, 11.106, 0.0], [0.0, 0.0, 30.859]], "sites_fractional": [["Si", 0.9794, 0.9795, 0.4497], ["Ge", 0.2523, 0.2934, 0.4563], ["Si", 0.987, 0.4891, 0.4475], ["Ge", 0.2753, 0.7749, 0.452], ["Si", 0.4843, 0.9877, 0.4469], ["Ge", 0.7787, 0.2732, 0.4547], ["Si", 0.4874, 0.4758, 0.452], ["Ge", 0.7537, 0.7896, 0.4509], ["Si", 0.1202, 0.3843, 0.4021], ["Ge", 0.3685, 0.1357, 0.4105], ["Si", 0.1213, 0.8749, 0.4068], ["Ge", 0.3872, 0.6251, 0.4079], ["Si", 0.6214, 0.3688, 0.4075], ["Ge", 0.8842, 0.1283, 0.4065], ["Si", 0.6192, 0.8874, 0.4004], ["Ge", 0.8734, 0.6343, 0.4086], ["Si", 0.0058, 0.2501, 0.3598], ["Ge", 0.2456, 0.0049, 0.3624], ["Si", 0.0031, 0.7492, 0.3613], ["Ge", 0.2522, 0.5082, 0.3606], ["Si", 0.5013, 0.2467, 0.3618], ["Ge", 0.7522, 0.0099, 0.3596], ["Si", 0.5045, 0.7493, 0.3599], ["Ge", 0.7453, 0.5027, 0.3629], ["Si", 0.1223, 0.125, 0.3149], ["Ge", 0.3778, 0.375, 0.3149], ["Si", 0.1223, 0.625, 0.3149], ["Ge", 0.3778, 0.875, 0.3149], ["Si", 0.6223, 0.125, 0.3149], ["Ge", 0.8778, 0.375, 0.3149], ["Si", 0.6223, 0.625, 0.3149], ["Ge", 0.8778, 0.875, 0.3149], ["Si", 0.0027, 0.0, 0.2699], ["Ge", 0.2472, 0.25, 0.2699], ["Si", 0.0027, 0.5, 0.2699], ["Ge", 0.2472, 0.75, 0.2699], ["Si", 0.5027, 0.0, 0.2699], ["Ge", 0.7472, 0.25, 0.2699], ["Si", 0.5027, 0.5, 0.2699], ["Ge", 0.7472, 0.75, 0.2699], ["Si", 0.1223, 0.375, 0.2249], ["Ge", 0.3778, 0.125, 0.2249], ["Si", 0.1223, 0.875, 0.2249], ["Ge", 0.3778, 0.625, 0.2249], ["Si", 0.6223, 0.375, 0.2249], ["Ge", 0.8778, 0.125, 0.2249], ["Si", 0.6223, 0.875, 0.2249], ["Ge", 0.8778, 0.625, 0.2249], ["Si", 0.0027, 0.25, 0.1799], ["Ge", 0.2472, 0.0, 0.1799], ["Si", 0.0027, 0.75, 0.1799], ["Ge", 0.2472, 0.5, 0.1799], ["Si", 0.5027, 0.25, 0.1799], ["Ge", 0.7472, 0.0, 0.1799], ["Si", 0.5027, 0.75, 0.1799], ["Ge", 0.7472, 0.5, 0.1799], ["Si", 0.1223, 0.125, 0.135], ["Ge", 0.3778, 0.375, 0.135], ["Si", 0.1223, 0.625, 0.135], ["Ge", 0.3778, 0.875, 0.135], ["Si", 0.6223, 0.125, 0.135], ["Ge", 0.8778, 0.375, 0.135], ["Si", 0.6223, 0.625, 0.135], ["Ge", 0.8778, 0.875, 0.135], ["Si", 0.9987, 0.0059, 0.0894], ["Ge", 0.2513, 0.2451, 0.0906], ["Si", 0.0084, 0.4989, 0.0884], ["Ge", 0.2485, 0.7467, 0.0885], ["Si", 0.5088, 0.9978, 0.0891], ["Ge", 0.7522, 0.2466, 0.0886], ["Si", 0.5029, 0.5043, 0.0921], ["Ge", 0.7504, 0.7514, 0.089], ["Si", 0.1301, 0.3675, 0.0443], ["Ge", 0.3935, 0.1308, 0.0461], ["Si", 0.1189, 0.8772, 0.0475], ["Ge", 0.3924, 0.6302, 0.044], ["Si", 0.6273, 0.3831, 0.0501], ["Ge", 0.8895, 0.1372, 0.0389], ["Si", 0.6319, 0.8813, 0.0416], ["Ge", 0.8929, 0.636, 0.0451], ["Si", 0.0446, 0.2298, 0.9922], ["Ge", 0.2453, 0.0113, 0.0083], ["Si", 0.9837, 0.7858, 0.9981], ["Ge", 0.291, 0.4667, 0.0057], ["Si", 0.5041, 0.2755, 0.0036], ["Ge", 0.7752, 0.9962, 0.9922], ["Si", 0.5416, 0.7295, 0.9991], ["Ge", 0.7488, 0.5164, 0.0063], ["O", 0.9609, 0.2002, 0.5872], ["O", 0.5265, 0.331, 0.8868], ["Zr", 0.0781, 0.2256, 0.8817], ["Zr", 0.2909, 0.9771, 0.6251], ["O", 0.8545, 0.6189, 0.7229], ["O", 0.7882, 0.0707, 0.6825], ["Zr", 0.2515, 0.4978, 0.64], ["O", 0.4498, 0.8045, 0.7816], ["O", 0.3999, 0.1343, 0.8208], ["O", 0.8826, 0.8779, 0.9791], ["O", 0.1382, 0.1187, 0.9883], ["O", 0.9147, 0.7401, 0.6422], ["Zr", 0.8076, 0.8569, 0.599], ["Zr", 0.1146, 0.5978, 0.9203], ["O", 0.7107, 0.4507, 0.6881], ["O", 0.2388, 0.1182, 0.6658], ["O", 0.1763, 0.2936, 0.5077], ["O", 0.7629, 0.6967, 0.5789], ["Zr", 0.6339, 0.6165, 0.5425], ["O", 0.0172, 0.2714, 0.9431], ["Zr", 0.6387, 0.1823, 0.9077], ["O", 0.1938, 0.3652, 0.8694], ["O", 0.9959, 0.5972, 0.8006], ["O", 0.2412, 0.1447, 0.8982], ["Zr", 0.555, 0.4681, 0.8407], ["O", 0.0214, 0.8136, 0.7272], ["Zr", 0.7201, 0.5199, 0.7567], ["O", 0.5722, 0.5303, 0.4895], ["O", 0.7202, 0.8249, 0.8803], ["O", 0.4974, 0.8534, 0.7008], ["Zr", 0.7936, 0.2602, 0.8133], ["O", 0.7018, 0.8407, 0.6567], ["Zr", 0.7907, 0.2551, 0.6968], ["Zr", 0.3382, 0.9061, 0.7383], ["O", 0.6634, 0.9497, 0.5769], ["O", 0.1362, 0.6084, 0.663], ["O", 0.4874, 0.7136, 0.5508], ["O", 0.7519, 0.2871, 0.6294], ["Zr", 0.765, 0.665, 0.6683], ["O", 0.3755, 0.3952, 0.4703], ["O", 0.2155, 0.8972, 0.8648], ["Zr", 0.1068, 0.2243, 0.6422], ["O", 0.4167, 0.2972, 0.7395], ["O", 0.3033, 0.9409, 0.9617], ["O", 0.1459, 0.1522, 0.8196], ["O", 0.2271, 0.5165, 0.9571], ["Zr", 0.1014, 0.9728, 0.8203], ["Zr", 0.6151, 0.4143, 0.6331], ["O", 0.6154, 0.2716, 0.8043], ["O", 0.4598, 0.0587, 0.6471], ["O", 0.6568, 0.5637, 0.8921], ["O", 0.0816, 0.0456, 0.754], ["O", 0.8765, 0.1488, 0.7655], ["O", 0.7682, 0.2368, 0.511], ["O", 0.7323, 0.6925, 0.7927], ["O", 0.883, 0.3956, 0.4633], ["O", 0.4419, 0.8507, 0.8714], ["Zr", 0.3645, 0.2567, 0.8655], ["O", 0.3966, 0.8808, 0.4668], ["O", 0.9792, 0.3074, 0.8253], ["O", 0.799, 0.8725, 0.7419], ["O", 0.8111, 0.4662, 0.9572], ["Zr", 0.6272, 0.8126, 0.7593], ["O", 0.5999, 0.2191, 0.9699], ["O", 0.9842, 0.2367, 0.6927], ["O", 0.4493, 0.3531, 0.6374], ["O", 0.6031, 0.6016, 0.6356], ["Zr", 0.5102, 0.1589, 0.7716], ["Zr", 0.6105, 0.0096, 0.6831], ["O", 0.9893, 0.5124, 0.886], ["O", 0.2388, 0.7449, 0.506], ["O", 0.0191, 0.9665, 0.6619], ["Zr", 0.2976, 0.7297, 0.5662], ["O", 0.5998, 0.1968, 0.7007], ["O", 0.0478, 0.7292, 0.9557], ["O", 0.4672, 0.6302, 0.8515], ["O", 0.9403, 0.8778, 0.8218], ["O", 0.6709, 0.7706, 0.5011], ["O", 0.3992, 0.3613, 0.9829], ["O", 0.3884, 0.9122, 0.5731], ["O", 0.1995, 0.6422, 0.8676], ["O", 0.5024, 0.774, 0.9516], ["O", 0.0483, 0.0503, 0.4883], ["O", 0.8077, 0.3561, 0.7528], ["O", 0.9431, 0.9318, 0.5675], ["Zr", 0.3413, 0.9834, 0.9023], ["O", 0.8718, 0.8925, 0.4676], ["Zr", 0.4733, 0.6827, 0.6736], ["O", 0.224, 0.5583, 0.5709], ["O", 0.3899, 0.3953, 0.8221], ["Zr", 0.8197, 0.316, 0.5659], ["Zr", 0.9138, 0.7371, 0.7737], ["O", 0.7458, 0.4568, 0.8242], ["Zr", 0.084, 0.7861, 0.664], ["O", 0.378, 0.0741, 0.7317], ["Zr", 0.3551, 0.4602, 0.7595], ["Zr", 0.3882, 0.2212, 0.6804], ["Zr", 0.5432, 0.8975, 0.5366], ["Zr", 0.3225, 0.7512, 0.8312], ["O", 0.6275, 0.6688, 0.7168], ["O", 0.3668, 0.6513, 0.6241], ["O", 0.6734, 0.4455, 0.5709], ["O", 0.2642, 0.8595, 0.6815], ["Zr", 0.9344, 0.9901, 0.7177], ["O", 0.2358, 0.3393, 0.6781], ["O", 0.5425, 0.5056, 0.7736], ["O", 0.5557, 0.0268, 0.4906], ["O", 0.6429, 0.6283, 0.9883], ["O", 0.9401, 0.4372, 0.5576], ["O", 0.7344, 0.0909, 0.8493], ["O", 0.2213, 0.8576, 0.7859], ["Zr", 0.0569, 0.2285, 0.7689], ["Zr", 0.1138, 0.4383, 0.5416], ["O", 0.1839, 0.8278, 0.6048], ["O", 0.1459, 0.3666, 0.6049], ["Zr", 0.1295, 0.4987, 0.8223], ["O", 0.9956, 0.0544, 0.8751], ["O", 0.7815, 0.2938, 0.8846], ["Zr", 0.0375, 0.0688, 0.5527], ["O", 0.0713, 0.5337, 0.4868], ["O", 0.7536, 0.0409, 0.9354], ["O", 0.378, 0.5536, 0.7011], ["O", 0.4793, 0.1042, 0.9], ["O", 0.6032, 0.0028, 0.752], ["Zr", 0.574, 0.732, 0.8936], ["O", 0.2673, 0.597, 0.7918], ["Zr", 0.8126, 0.469, 0.8933], ["O", 0.1805, 0.0891, 0.5898], ["O", 0.1715, 0.382, 0.7714], ["Zr", 0.8318, 0.9651, 0.8746]]}, "structure_after_r2scan": {"lattice_angstrom": [[11.106, 0.0, 0.0], [0.0, 11.106, 0.0], [0.0, 0.0, 30.859]], "sites_fractional": [["Si", 0.9745, 0.9728, 0.4451], ["Ge", 0.2489, 0.2871, 0.455], ["Si", 0.9836, 0.4823, 0.4443], ["Ge", 0.2626, 0.764, 0.4495], ["Si", 0.4835, 0.9673, 0.4552], ["Ge", 0.7763, 0.2671, 0.4531], ["Si", 0.4826, 0.4691, 0.4516], ["Ge", 0.7575, 0.7743, 0.4501], ["Si", 0.1204, 0.378, 0.4009], ["Ge", 0.3758, 0.1279, 0.4157], ["Si", 0.1182, 0.8687, 0.4045], ["Ge", 0.384, 0.6207, 0.4079], ["Si", 0.6195, 0.3648, 0.4076], ["Ge", 0.8783, 0.1239, 0.4043], ["Si", 0.6168, 0.8782, 0.4045], ["Ge", 0.8722, 0.6286, 0.4066], ["Si", 0.0025, 0.2474, 0.3588], ["Ge", 0.2485, 0.0034, 0.3636], ["Si", 0.9997, 0.746, 0.3596], ["Ge", 0.2506, 0.5045, 0.3597], ["Si", 0.4988, 0.243, 0.3624], ["Ge", 0.7443, 0.0022, 0.3598], ["Si", 0.5018, 0.7475, 0.3603], ["Ge", 0.7428, 0.4982, 0.3619], ["Si", 0.1223, 0.125, 0.3149], ["Ge", 0.3778, 0.375, 0.3149], ["Si", 0.1223, 0.625, 0.3149], ["Ge", 0.3778, 0.875, 0.3149], ["Si", 0.6223, 0.125, 0.3149], ["Ge", 0.8778, 0.375, 0.3149], ["Si", 0.6223, 0.625, 0.3149], ["Ge", 0.8778, 0.875, 0.3149], ["Si", 0.0027, 0.0, 0.2699], ["Ge", 0.2472, 0.25, 0.2699], ["Si", 0.0027, 0.5, 0.2699], ["Ge", 0.2472, 0.75, 0.2699], ["Si", 0.5027, 0.0, 0.2699], ["Ge", 0.7472, 0.25, 0.2699], ["Si", 0.5027, 0.5, 0.2699], ["Ge", 0.7472, 0.75, 0.2699], ["Si", 0.1223, 0.375, 0.2249], ["Ge", 0.3778, 0.125, 0.2249], ["Si", 0.1223, 0.875, 0.2249], ["Ge", 0.3778, 0.625, 0.2249], ["Si", 0.6223, 0.375, 0.2249], ["Ge", 0.8778, 0.125, 0.2249], ["Si", 0.6223, 0.875, 0.2249], ["Ge", 0.8778, 0.625, 0.2249], ["Si", 0.0027, 0.25, 0.1799], ["Ge", 0.2472, 0.0, 0.1799], ["Si", 0.0027, 0.75, 0.1799], ["Ge", 0.2472, 0.5, 0.1799], ["Si", 0.5027, 0.25, 0.1799], ["Ge", 0.7472, 0.0, 0.1799], ["Si", 0.5027, 0.75, 0.1799], ["Ge", 0.7472, 0.5, 0.1799], ["Si", 0.1223, 0.125, 0.135], ["Ge", 0.3778, 0.375, 0.135], ["Si", 0.1223, 0.625, 0.135], ["Ge", 0.3778, 0.875, 0.135], ["Si", 0.6223, 0.125, 0.135], ["Ge", 0.8778, 0.375, 0.135], ["Si", 0.6223, 0.625, 0.135], ["Ge", 0.8778, 0.875, 0.135], ["Si", 0.9965, 0.0055, 0.089], ["Ge", 0.2492, 0.2459, 0.0903], ["Si", 0.0067, 0.4987, 0.0885], ["Ge", 0.2467, 0.7471, 0.0887], ["Si", 0.5068, 0.9983, 0.0891], ["Ge", 0.7511, 0.2466, 0.0886], ["Si", 0.5, 0.5058, 0.0917], ["Ge", 0.7484, 0.7518, 0.0891], ["Si", 0.1246, 0.3663, 0.0432], ["Ge", 0.3873, 0.1267, 0.0454], ["Si", 0.1136, 0.8735, 0.047], ["Ge", 0.3842, 0.6284, 0.0424], ["Si", 0.6217, 0.3797, 0.0501], ["Ge", 0.8826, 0.1335, 0.0373], ["Si", 0.6262, 0.8782, 0.041], ["Ge", 0.8863, 0.6312, 0.0448], ["Si", 0.0381, 0.2265, 0.9921], ["Ge", 0.2367, 0.0086, 0.008], ["Si", 0.9777, 0.7794, 0.9984], ["Ge", 0.2826, 0.4651, 0.004], ["Si", 0.4955, 0.2739, 0.0043], ["Ge", 0.7696, 0.9876, 0.9913], ["Si", 0.5338, 0.7279, 0.9988], ["Ge", 0.738, 0.5141, 0.0065], ["O", 0.9468, 0.1941, 0.5875], ["O", 0.5159, 0.3195, 0.8795], ["Zr", 0.0557, 0.221, 0.88], ["Zr", 0.257, 0.9594, 0.6207], ["O", 0.8251, 0.6091, 0.7208], ["O", 0.7508, 0.0642, 0.6863], ["Zr", 0.2296, 0.4833, 0.6372], ["O", 0.4305, 0.7903, 0.776], ["O", 0.3938, 0.1373, 0.8171], ["O", 0.8786, 0.8718, 0.9779], ["O", 0.1361, 0.1198, 0.9867], ["O", 0.8911, 0.7181, 0.6351], ["Zr", 0.8094, 0.8818, 0.614], ["Zr", 0.099, 0.5849, 0.9194], ["O", 0.6634, 0.4122, 0.6964], ["O", 0.192, 0.113, 0.654], ["O", 0.1656, 0.2906, 0.5055], ["O", 0.6966, 0.7447, 0.5854], ["Zr", 0.6312, 0.603, 0.5426], ["O", 0.0059, 0.2663, 0.9429], ["Zr", 0.6196, 0.1739, 0.9078], ["O", 0.168, 0.3616, 0.8676], ["O", 0.9657, 0.5915, 0.8007], ["O", 0.2195, 0.137, 0.8935], ["Zr", 0.5236, 0.475, 0.8404], ["O", 0.9803, 0.8033, 0.7249], ["Zr", 0.6972, 0.503, 0.7563], ["O", 0.5644, 0.5153, 0.4914], ["O", 0.7034, 0.8216, 0.8768], ["O", 0.4573, 0.8318, 0.6878], ["Zr", 0.7691, 0.2544, 0.8141], ["O", 0.697, 0.8297, 0.6746], ["Zr", 0.7534, 0.2445, 0.7072], ["Zr", 0.3228, 0.902, 0.7328], ["O", 0.6374, 0.9682, 0.6051], ["O", 0.1136, 0.597, 0.6621], ["O", 0.4792, 0.6957, 0.5474], ["O", 0.7363, 0.2775, 0.6321], ["Zr", 0.742, 0.6565, 0.6666], ["O", 0.3684, 0.3916, 0.4695], ["O", 0.1959, 0.8927, 0.861], ["Zr", 0.0632, 0.2308, 0.6432], ["O", 0.3865, 0.2935, 0.7344], ["O", 0.2878, 0.9358, 0.9604], ["O", 0.1217, 0.1504, 0.8154], ["O", 0.2223, 0.509, 0.9535], ["Zr", 0.0825, 0.9712, 0.8165], ["Zr", 0.5892, 0.386, 0.6358], ["O", 0.6285, 0.2476, 0.7715], ["O", 0.4117, 0.0516, 0.6426], ["O", 0.6357, 0.5656, 0.8894], ["O", 0.0416, 0.0413, 0.7515], ["O", 0.8433, 0.1422, 0.7641], ["O", 0.7661, 0.2278, 0.5101], ["O", 0.7025, 0.6782, 0.7889], ["O", 0.8832, 0.3861, 0.461], ["O", 0.4218, 0.8511, 0.8683], ["Zr", 0.3456, 0.2491, 0.8631], ["O", 0.3706, 0.8788, 0.4622], ["O", 0.9503, 0.2957, 0.8256], ["O", 0.7699, 0.883, 0.7554], ["O", 0.7933, 0.4637, 0.9559], ["Zr", 0.6026, 0.8022, 0.7502], ["O", 0.5876, 0.2178, 0.9689], ["O", 0.9509, 0.2308, 0.6947], ["O", 0.4107, 0.3505, 0.6352], ["O", 0.5911, 0.5736, 0.6368], ["Zr", 0.4796, 0.1513, 0.7616], ["Zr", 0.5757, 0.0037, 0.6698], ["O", 0.9668, 0.5056, 0.8848], ["O", 0.2292, 0.7324, 0.5042], ["O", 0.9487, 0.9392, 0.6557], ["Zr", 0.2863, 0.7117, 0.5637], ["O", 0.5514, 0.1843, 0.688], ["O", 0.04, 0.7151, 0.9569], ["O", 0.4386, 0.6319, 0.8521], ["O", 0.9263, 0.8684, 0.8219], ["O", 0.6956, 0.7336, 0.5016], ["O", 0.3925, 0.3595, 0.9825], ["O", 0.3858, 0.8802, 0.5803], ["O", 0.1759, 0.6395, 0.8661], ["O", 0.4941, 0.7729, 0.9509], ["O", 0.0378, 0.0469, 0.4842], ["O", 0.826, 0.3632, 0.7547], ["O", 0.894, 0.9368, 0.5624], ["Zr", 0.3195, 0.9776, 0.9008], ["O", 0.8702, 0.8847, 0.4644], ["Zr", 0.451, 0.6546, 0.6722], ["O", 0.2061, 0.5446, 0.5682], ["O", 0.363, 0.3928, 0.8224], ["Zr", 0.8012, 0.3073, 0.567], ["Zr", 0.8815, 0.7305, 0.7754], ["O", 0.7078, 0.4362, 0.8235], ["Zr", 0.0583, 0.766, 0.6634], ["O", 0.3277, 0.0771, 0.7276], ["Zr", 0.3268, 0.4514, 0.7589], ["Zr", 0.3458, 0.211, 0.6755], ["Zr", 0.5553, 0.8692, 0.556], ["Zr", 0.2994, 0.7494, 0.8277], ["O", 0.5974, 0.6455, 0.7152], ["O", 0.3524, 0.6252, 0.6207], ["O", 0.6578, 0.432, 0.5737], ["O", 0.2134, 0.8679, 0.6817], ["Zr", 0.8927, 0.9795, 0.7197], ["O", 0.1971, 0.3308, 0.6778], ["O", 0.5147, 0.4947, 0.7742], ["O", 0.5486, 0.9743, 0.5031], ["O", 0.635, 0.627, 0.9878], ["O", 0.9159, 0.431, 0.5555], ["O", 0.7075, 0.0902, 0.8478], ["O", 0.206, 0.8606, 0.781], ["Zr", 0.0212, 0.2297, 0.7659], ["Zr", 0.0932, 0.4299, 0.5385], ["O", 0.1632, 0.8, 0.6041], ["O", 0.1162, 0.3641, 0.6035], ["Zr", 0.1037, 0.4968, 0.8216], ["O", 0.9739, 0.0513, 0.8717], ["O", 0.762, 0.2872, 0.8856], ["Zr", 0.0088, 0.0615, 0.5469], ["O", 0.0596, 0.5305, 0.4854], ["O", 0.7396, 0.0316, 0.9341], ["O", 0.3424, 0.5396, 0.7003], ["O", 0.4548, 0.1024, 0.9002], ["O", 0.5429, 0.9842, 0.74], ["Zr", 0.5544, 0.735, 0.8914], ["O", 0.2414, 0.5938, 0.7902], ["Zr", 0.7892, 0.4643, 0.893], ["O", 0.161, 0.0403, 0.5746], ["O", 0.1425, 0.3798, 0.7708], ["Zr", 0.812, 0.9622, 0.8711]]}, "definitions": "The barrier for holes is the channel's valence edge less the insulator's, and that for electrons is the insulator's conduction edge less the channel's. By our own rule, the glass's valence edge passes over one filled level for every 20 anions, which in oxides usually puts it 0.2 to 0.7 eV under the highest, and with nitrogen can put it further. Its conduction edge passes over up to as many empty levels that are spread over fewer than ten atoms.", "run_times": ["r²SCAN and HSE06 on the channel's crystal in our DFT code (8 atoms): 40 s on 16 vCPUs (AMD EPYC).", "melt, quench and vibrations of the glass with PET-MAD, 6 runs (99 atoms): 888 to 1,535 s each on 4 vCPUs (AMD EPYC, Intel Xeon).", "r²SCAN relaxation of the glass in our DFT code, 6 runs (99 atoms): 70 to 394 s each on 16 vCPUs (AMD EPYC, Intel Xeon).", "levels of the glass in our DFT code, once with HSE06 and twice with dielectric-dependent PBE0, 6 runs (99 atoms): 195 to 486 s each on 16 vCPUs (AMD EPYC, Intel Xeon).", "melt and quench of the insulator on the channel with PET-MAD, 10 runs (218 atoms): 767 to 2,512 s each on 16 vCPUs (AMD EPYC, Intel Xeon).", "r²SCAN relaxation of the stack in our DFT code, 10 runs (218 atoms): 187 to 926 s each on 16 vCPUs (AMD EPYC, Intel Xeon)."]}